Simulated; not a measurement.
{"material": "amorphous Hf₀.₆Y₀.₄O₁.₈ on 4H-SiC", "family": "amorphous insulators on GaN and silicon carbide", "design": {"channel": "4H-SiC", "host": "Hf", "guest": "Y", "share": 0.4, "nitrogen": 0}, "what": "one periodic stack of amorphous Hf₀.₆Y₀.₄O₁.₈ and 4H-SiC(0001), with two interfaces", "formula": "Hf21Y14C120H24O75Si120", "method": "Quenched from the melt with the learned potential PET-MAD, and partly relaxed in r²SCAN with the channel's inner planes held. The barriers use this stack's line-up, HSE06 edges for the channel, and dielectric-dependent PBE0 edges for the vibrating glass. The channel is two mirrored halves, whose backs are capped with hydrogen and face each other across a gap.", "check_against_measurements": {"summary": "Barriers for holes were compared with 18 photoemission values from three groups, mostly of simple oxides on GaN. A change of insulator within one group's values was 0.63 eV off, against 1.03 eV for predicting no change, but among the metal oxides alone it was hardly better than predicting no change. Barriers for electrons failed the same check (1.6 eV off, no better than no change), and oxynitrides, the interface's own dipole and the other properties are unchecked.", "properties": {"barrier for holes": {"bar": "missed, with an error in a change of 0.63 eV, where 0.5 was allowed and predicting no change gives 1.03", "least_change_taken_as_resolved": "0.65 eV"}}, "failed": {"barrier for electrons": "an error in a change of 1.63 eV, against a bar of 0.50 and 1.60 for predicting no change"}}, "known_limit": "Against 12 measured cases on GaN and SiC, ten of this method's conduction edges were within about 0.8 eV, as often high as low. MgO's was about 3 eV too low, and that of an oxide of Al and Ti 1.5 eV too high. So a change in the barrier for electrons between insulators was no better than predicting none.", "caveats": ["By our own rule, a cell is partly crystallised if its cations' strongest Bragg peak is over half a perfect crystal's. Glassy ones have 0.15 to 0.4 of it, and some lie between.", "The hybrid's gaps of these glasses can miss those of real films by about 2 eV either way. Silica's is 9.9 eV against a measured 8.9 (Afanas'ev and Stesmans, 2000), and MgO's barriers on GaN are 2.3 eV for holes and 0.1 for electrons, against a measured 1.2 and 2.8 (Supardan and colleagues, 2019)."], "against_photoemission": "This very pair wasn't compared. In the check's HfO₂ on 4H-SiC, the insulator's conduction edge over the channel's valence edge is 0.23 eV above one group's measured value, and the barrier for holes is 0.57 eV above one group's measured value. This design may miss by another amount.", "quench_ps": 14.1, "partly_crystallised": false, "strongest_bragg_peak_of_the_cations": 0.262, "barriers_ev": {"electrons": 1.368, "holes": 1.73}, "r2scan_gap_at_one_k_point_ev": 1.761, "largest_force_left_ev_angstrom": 0.079, "structure_from_learned_potential": {"lattice_angstrom": [[9.228, 5.328, 0.0], [-9.228, 5.328, 0.0], [0.0, 0.0, 44.795]], "sites_fractional": [["Si", 0.0011, 0.5035, 0.6123], ["Si", 0.1666, 0.8401, 0.6119], ["Si", 0.0003, 0.0023, 0.6128], ["Si", 0.1665, 0.3349, 0.6125], ["Si", 0.3326, 0.6658, 0.6125], ["Si", 0.3346, 0.169, 0.6114], ["Si", 0.502, 0.5032, 0.6116], ["Si", 0.6681, 0.835, 0.6118], ["Si", 0.4985, 0.9986, 0.6124], ["Si", 0.6693, 0.3367, 0.612], ["Si", 0.834, 0.6674, 0.612], ["Si", 0.8344, 0.1657, 0.612], ["C", 0.1684, 0.6711, 0.5986], ["C", 0.3346, 0.0023, 0.5976], ["C", 0.1663, 0.1681, 0.5983], ["C", 0.3334, 0.5003, 0.5983], ["C", 0.4997, 0.8326, 0.5983], ["C", 0.502, 0.3362, 0.5978], ["C", 0.668, 0.6682, 0.5978], ["C", 0.8345, 0.0005, 0.5977], ["C", 0.6669, 0.1673, 0.5989], ["C", 0.8345, 0.5021, 0.5977], ["C", 0.9987, 0.8355, 0.5983], ["C", 0.0005, 0.335, 0.5984], ["Si", 0.1671, 0.6677, 0.556], ["Si", 0.3337, 0.0003, 0.5556], ["Si", 0.1662, 0.1668, 0.5558], ["Si", 0.3332, 0.4999, 0.5558], ["Si", 0.4997, 0.833, 0.5559], ["Si", 0.5005, 0.334, 0.5556], ["Si", 0.667, 0.6668, 0.5556], ["Si", 0.8337, 1.0, 0.5556], ["Si", 0.6666, 0.1667, 0.556], ["Si", 0.8334, 0.5004, 0.5556], ["Si", 0.9995, 0.8337, 0.5558], ["Si", 0.0, 0.3336, 0.5559], ["C", 0.1667, 0.5, 0.5416], ["C", 0.3333, 0.8333, 0.5416], ["C", 0.1667, 1.0, 0.5416], ["C", 0.3333, 0.3333, 0.5416], ["C", 0.5, 0.6667, 0.5416], ["C", 0.5, 0.1667, 0.5416], ["C", 0.6667, 0.5, 0.5416], ["C", 0.8333, 0.8333, 0.5416], ["C", 0.6667, 1.0, 0.5416], ["C", 0.8333, 0.3333, 0.5416], ["C", 0.0, 0.6667, 0.5416], ["C", 0.0, 0.1667, 0.5416], ["Si", 0.1667, 0.5, 0.4993], ["Si", 0.3333, 0.8333, 0.4993], ["Si", 0.1667, 1.0, 0.4993], ["Si", 0.3333, 0.3333, 0.4993], ["Si", 0.5, 0.6667, 0.4993], ["Si", 0.5, 0.1667, 0.4993], ["Si", 0.6667, 0.5, 0.4993], ["Si", 0.8333, 0.8333, 0.4993], ["Si", 0.6667, 1.0, 0.4993], ["Si", 0.8333, 0.3333, 0.4993], ["Si", 0.0, 0.6667, 0.4993], ["Si", 0.0, 0.1667, 0.4993], ["C", 0.1667, 0.6667, 0.4853], ["C", 0.3333, 0.0, 0.4853], ["C", 0.1667, 0.1667, 0.4853], ["C", 0.3333, 0.5, 0.4853], ["C", 0.5, 0.8333, 0.4853], ["C", 0.5, 0.3333, 0.4853], ["C", 0.6667, 0.6667, 0.4853], ["C", 0.8333, 0.0, 0.4853], ["C", 0.6667, 0.1667, 0.4853], ["C", 0.8333, 0.5, 0.4853], ["C", 0.0, 0.8333, 0.4853], ["C", 0.0, 0.3333, 0.4853], ["Si", 0.1667, 0.6667, 0.4431], ["Si", 0.3333, 0.0, 0.4431], ["Si", 0.1667, 0.1667, 0.4431], ["Si", 0.3333, 0.5, 0.4431], ["Si", 0.5, 0.8333, 0.4431], ["Si", 0.5, 0.3333, 0.4431], ["Si", 0.6667, 0.6667, 0.4431], ["Si", 0.8333, 0.0, 0.4431], ["Si", 0.6667, 0.1667, 0.4431], ["Si", 0.8333, 0.5, 0.4431], ["Si", 0.0, 0.8333, 0.4431], ["Si", 0.0, 0.3333, 0.4431], ["C", 1.0, 0.5, 0.4292], ["C", 0.1667, 0.8333, 0.4292], ["C", 0.0, 0.0, 0.4292], ["C", 0.1667, 0.3333, 0.4292], ["C", 0.3333, 0.6667, 0.4292], ["C", 0.3333, 0.1667, 0.4292], ["C", 0.5, 0.5, 0.4292], ["C", 0.6667, 0.8333, 0.4292], ["C", 0.5, 1.0, 0.4292], ["C", 0.6667, 0.3333, 0.4292], ["C", 0.8333, 0.6667, 0.4292], ["C", 0.8333, 0.1667, 0.4292], ["Si", 1.0, 0.5, 0.3869], ["Si", 0.1667, 0.8333, 0.3869], ["Si", 0.0, 0.0, 0.3869], ["Si", 0.1667, 0.3333, 0.3869], ["Si", 0.3333, 0.6667, 0.3869], ["Si", 0.3333, 0.1667, 0.3869], ["Si", 0.5, 0.5, 0.3869], ["Si", 0.6667, 0.8333, 0.3869], ["Si", 0.5, 1.0, 0.3869], ["Si", 0.6667, 0.3333, 0.3869], ["Si", 0.8333, 0.6667, 0.3869], ["Si", 0.8333, 0.1667, 0.3869], ["C", 0.1667, 0.6667, 0.3729], ["C", 0.3333, 0.0, 0.3729], ["C", 0.1667, 0.1667, 0.3729], ["C", 0.3333, 0.5, 0.3729], ["C", 0.5, 0.8333, 0.3729], ["C", 0.5, 0.3333, 0.3729], ["C", 0.6667, 0.6667, 0.3729], ["C", 0.8333, 0.0, 0.3729], ["C", 0.6667, 0.1667, 0.3729], ["C", 0.8333, 0.5, 0.3729], ["C", 0.0, 0.8333, 0.3729], ["C", 0.0, 0.3333, 0.3729], ["H", 0.1667, 0.6667, 0.349], ["H", 0.3333, 0.0, 0.349], ["H", 0.1667, 0.1667, 0.349], ["H", 0.3333, 0.5, 0.349], ["H", 0.5, 0.8333, 0.349], ["H", 0.5, 0.3333, 0.349], ["H", 0.6667, 0.6667, 0.349], ["H", 0.8333, 0.0, 0.349], ["H", 0.6667, 0.1667, 0.349], ["H", 0.8333, 0.5, 0.349], ["H", 0.0, 0.8333, 0.349], ["H", 0.0, 0.3333, 0.349], ["Si", 0.0078, 0.5067, 0.0012], ["Si", 0.1692, 0.836, 0.9997], ["Si", 0.9977, 0.0041, 0.9986], ["Si", 0.1649, 0.3313, 0.0002], ["Si", 0.3315, 0.6663, 0.001], ["Si", 0.3352, 0.1677, 0.9994], ["Si", 0.4954, 0.4978, 0.9984], ["Si", 0.663, 0.8338, 0.998], ["Si", 0.5, 0.0005, 0.9994], ["Si", 0.6716, 0.3341, 0.999], ["Si", 0.8335, 0.6681, 0.0075], ["Si", 0.8346, 0.1697, 0.9984], ["C", 0.1689, 0.6714, 0.0152], ["C", 0.3332, 0.0013, 0.0139], ["C", 0.1667, 0.1652, 0.0139], ["C", 0.3326, 0.4993, 0.0142], ["C", 0.4995, 0.8331, 0.0139], ["C", 0.5037, 0.3359, 0.0128], ["C", 0.6644, 0.6661, 0.0127], ["C", 0.8302, 0.0004, 0.0128], ["C", 0.6686, 0.168, 0.0137], ["C", 0.8362, 0.5019, 0.014], ["C", 0.0007, 0.8366, 0.0131], ["C", 0.9998, 0.3352, 0.0139], ["Si", 0.1677, 0.6677, 0.0567], ["Si", 0.3336, 0.0003, 0.056], ["Si", 0.1667, 0.1664, 0.0559], ["Si", 0.3331, 0.4994, 0.0562], ["Si", 0.5003, 0.8339, 0.056], ["Si", 0.5002, 0.3333, 0.0556], ["Si", 0.6653, 0.6665, 0.0565], ["Si", 0.8323, 0.0007, 0.0554], ["Si", 0.6669, 0.1665, 0.0558], ["Si", 0.8335, 0.4993, 0.057], ["Si", 0.001, 0.8349, 0.0566], ["Si", 0.9999, 0.3333, 0.0561], ["C", 0.1667, 0.5, 0.0701], ["C", 0.3333, 0.8333, 0.0701], ["C", 0.1667, 1.0, 0.0701], ["C", 0.3333, 0.3333, 0.0701], ["C", 0.5, 0.6667, 0.0701], ["C", 0.5, 0.1667, 0.0701], ["C", 0.6667, 0.5, 0.0701], ["C", 0.8333, 0.8333, 0.0701], ["C", 0.6667, 1.0, 0.0701], ["C", 0.8333, 0.3333, 0.0701], ["C", 0.0, 0.6667, 0.0701], ["C", 0.0, 0.1667, 0.0701], ["Si", 0.1667, 0.5, 0.1124], ["Si", 0.3333, 0.8333, 0.1124], ["Si", 0.1667, 1.0, 0.1124], ["Si", 0.3333, 0.3333, 0.1124], ["Si", 0.5, 0.6667, 0.1124], ["Si", 0.5, 0.1667, 0.1124], ["Si", 0.6667, 0.5, 0.1124], ["Si", 0.8333, 0.8333, 0.1124], ["Si", 0.6667, 1.0, 0.1124], ["Si", 0.8333, 0.3333, 0.1124], ["Si", 0.0, 0.6667, 0.1124], ["Si", 0.0, 0.1667, 0.1124], ["C", 0.1667, 0.6667, 0.1265], ["C", 0.3333, 0.0, 0.1265], ["C", 0.1667, 0.1667, 0.1265], ["C", 0.3333, 0.5, 0.1265], ["C", 0.5, 0.8333, 0.1265], ["C", 0.5, 0.3333, 0.1265], ["C", 0.6667, 0.6667, 0.1265], ["C", 0.8333, 0.0, 0.1265], ["C", 0.6667, 0.1667, 0.1265], ["C", 0.8333, 0.5, 0.1265], ["C", 0.0, 0.8333, 0.1265], ["C", 0.0, 0.3333, 0.1265], ["Si", 0.1667, 0.6667, 0.1686], ["Si", 0.3333, 0.0, 0.1686], ["Si", 0.1667, 0.1667, 0.1686], ["Si", 0.3333, 0.5, 0.1686], ["Si", 0.5, 0.8333, 0.1686], ["Si", 0.5, 0.3333, 0.1686], ["Si", 0.6667, 0.6667, 0.1686], ["Si", 0.8333, 0.0, 0.1686], ["Si", 0.6667, 0.1667, 0.1686], ["Si", 0.8333, 0.5, 0.1686], ["Si", 0.0, 0.8333, 0.1686], ["Si", 0.0, 0.3333, 0.1686], ["C", 1.0, 0.5, 0.1826], ["C", 0.1667, 0.8333, 0.1826], ["C", 0.0, 0.0, 0.1826], ["C", 0.1667, 0.3333, 0.1826], ["C", 0.3333, 0.6667, 0.1826], ["C", 0.3333, 0.1667, 0.1826], ["C", 0.5, 0.5, 0.1826], ["C", 0.6667, 0.8333, 0.1826], ["C", 0.5, 1.0, 0.1826], ["C", 0.6667, 0.3333, 0.1826], ["C", 0.8333, 0.6667, 0.1826], ["C", 0.8333, 0.1667, 0.1826], ["Si", 1.0, 0.5, 0.2248], ["Si", 0.1667, 0.8333, 0.2248], ["Si", 0.0, 0.0, 0.2248], ["Si", 0.1667, 0.3333, 0.2248], ["Si", 0.3333, 0.6667, 0.2248], ["Si", 0.3333, 0.1667, 0.2248], ["Si", 0.5, 0.5, 0.2248], ["Si", 0.6667, 0.8333, 0.2248], ["Si", 0.5, 1.0, 0.2248], ["Si", 0.6667, 0.3333, 0.2248], ["Si", 0.8333, 0.6667, 0.2248], ["Si", 0.8333, 0.1667, 0.2248], ["C", 0.1667, 0.6667, 0.2389], ["C", 0.3333, 0.0, 0.2389], ["C", 0.1667, 0.1667, 0.2389], ["C", 0.3333, 0.5, 0.2389], ["C", 0.5, 0.8333, 0.2389], ["C", 0.5, 0.3333, 0.2389], ["C", 0.6667, 0.6667, 0.2389], ["C", 0.8333, 0.0, 0.2389], ["C", 0.6667, 0.1667, 0.2389], ["C", 0.8333, 0.5, 0.2389], ["C", 0.0, 0.8333, 0.2389], ["C", 0.0, 0.3333, 0.2389], ["H", 0.1667, 0.6667, 0.2628], ["H", 0.3333, 0.0, 0.2628], ["H", 0.1667, 0.1667, 0.2628], ["H", 0.3333, 0.5, 0.2628], ["H", 0.5, 0.8333, 0.2628], ["H", 0.5, 0.3333, 0.2628], ["H", 0.6667, 0.6667, 0.2628], ["H", 0.8333, 0.0, 0.2628], ["H", 0.6667, 0.1667, 0.2628], ["H", 0.8333, 0.5, 0.2628], ["H", 0.0, 0.8333, 0.2628], ["H", 0.0, 0.3333, 0.2628], ["O", 0.0631, 0.4823, 0.769], ["O", 0.6153, 0.2801, 0.8403], ["O", 0.0927, 0.0871, 0.7054], ["Y", 0.3097, 0.8255, 0.6793], ["O", 0.7468, 0.1465, 0.8111], ["O", 0.8315, 0.6658, 0.6494], ["O", 0.4577, 0.0607, 0.7886], ["O", 0.1631, 0.83, 0.9633], ["O", 0.6728, 0.5066, 0.6967], ["O", 0.9702, 0.3961, 0.8532], ["Y", 0.1, 0.9576, 0.88], ["Hf", 0.685, 0.6959, 0.6771], ["O", 0.3465, 0.5059, 0.7544], ["O", 0.5071, 0.5097, 0.649], ["Y", 0.1491, 0.3624, 0.8709], ["O", 0.6755, 0.2182, 0.7522], ["Hf", 0.064, 0.9042, 0.6852], ["Hf", 0.4536, 0.7401, 0.7362], ["O", 0.4925, 0.986, 0.6489], ["O", 0.9857, 0.1607, 0.7579], ["O", 0.4831, 0.3107, 0.7493], ["O", 0.5118, 0.1834, 0.6998], ["Hf", 0.3965, 0.8712, 0.8745], ["O", 0.3191, 0.4839, 0.9132], ["Y", 0.6589, 0.1025, 0.6843], ["Y", 0.2334, 0.2582, 0.7404], ["O", 0.2402, 0.9417, 0.712], ["O", 0.7262, 0.3031, 0.905], ["O", 0.2574, 0.1026, 0.8461], ["Hf", 0.4824, 0.6715, 0.9333], ["O", 0.0198, 0.5252, 0.9649], ["O", 0.7322, 0.4686, 0.7893], ["Hf", 0.8389, 0.932, 0.746], ["O", 0.1391, 0.167, 0.907], ["O", 0.3495, 0.1818, 0.9629], ["Y", 0.9072, 0.3064, 0.738], ["O", 0.3268, 0.7513, 0.7693], ["O", 0.9788, 0.2833, 0.9087], ["O", 0.261, 0.6427, 0.7099], ["Hf", 0.9287, 0.0849, 0.9273], ["O", 0.1671, 0.8638, 0.6483], ["Hf", 0.3006, 0.3123, 0.9343], ["O", 0.9009, 0.9022, 0.9035], ["Y", 0.7659, 0.2013, 0.8664], ["O", 0.1669, 0.3508, 0.8153], ["Y", 0.212, 0.9539, 0.8049], ["O", 0.0045, 0.7905, 0.8446], ["Hf", 0.8665, 0.5078, 0.6811], ["O", 0.4375, 0.66, 0.8116], ["O", 0.3243, 0.6531, 0.6494], ["Y", 0.0714, 0.6298, 0.8599], ["O", 0.9869, 0.0061, 0.9629], ["O", 0.8495, 0.1837, 0.9613], ["Hf", 0.6861, 0.4898, 0.7456], ["O", 0.8541, 0.8283, 0.7036], ["O", 0.5779, 0.9014, 0.8524], ["Hf", 0.2487, 0.5267, 0.7889], ["O", 0.1626, 0.3378, 0.6497], ["O", 0.4429, 0.2901, 0.9073], ["O", 0.2808, 0.6131, 0.8639], ["O", 0.1925, 0.8241, 0.8948], ["O", 0.0339, 0.7017, 0.6951], ["Hf", 0.4264, 0.0954, 0.7409], ["Hf", 0.6492, 0.2518, 0.7958], ["Hf", 0.1875, 0.7054, 0.9343], ["O", 0.7415, 0.0266, 0.9029], ["O", 0.6718, 0.3467, 0.649], ["O", 0.402, 0.4115, 0.8558], ["O", 0.6993, 0.3408, 0.9629], ["O", 0.673, 0.8306, 0.6482], ["O", 0.1613, 0.3187, 0.9643], ["O", 0.3914, 0.7855, 0.9161], ["Hf", 0.4794, 0.6195, 0.8529], ["O", 0.643, 0.8104, 0.9621], ["Hf", 0.7585, 0.8906, 0.8729], ["O", 0.8368, 0.15, 0.6484], ["Hf", 0.8877, 0.3731, 0.9329], ["O", 0.8433, 0.3183, 0.6924], ["O", 0.9052, 0.9354, 0.7894], ["Hf", 0.9945, 0.1717, 0.6798], ["O", 0.4723, 0.0768, 0.884], ["O", 0.6952, 0.7267, 0.8408], ["O", 0.9984, 0.5118, 0.6482], ["O", 0.3036, 0.8451, 0.834], ["Hf", 0.4895, 0.3221, 0.6749], ["Hf", 0.2902, 0.4986, 0.6833], ["O", 0.7457, 0.6935, 0.7558], ["O", 0.0061, 0.0108, 0.6502], ["Y", 0.5184, 0.8927, 0.8033], ["Y", 0.8393, 0.7138, 0.8042], ["O", 0.3415, 0.1779, 0.6475], ["O", 0.3573, 0.363, 0.6986], ["O", 0.583, 0.7083, 0.8939], ["O", 0.8726, 0.5069, 0.7313], ["O", 0.5086, 0.6591, 0.7002], ["O", 0.9183, 0.081, 0.8542], ["O", 0.2466, 0.0767, 0.7621], ["O", 0.8245, 0.0693, 0.7096], ["O", 0.1076, 0.3488, 0.7064], ["Y", 0.9596, 0.1522, 0.8071], ["Y", 0.0981, 0.6826, 0.7441], ["O", 0.6392, 0.8798, 0.7599], ["O", 0.479, 0.5003, 0.9617], ["O", 0.3188, 0.6598, 0.9645], ["O", 0.021, 0.5593, 0.9092], ["Y", 0.5267, 0.1667, 0.932], ["Hf", 0.445, 0.249, 0.8637], ["O", 0.4842, 0.9265, 0.716], ["O", 0.0481, 0.7623, 0.7831], ["O", 0.4984, 0.0052, 0.9638]]}, "structure_after_r2scan": {"lattice_angstrom": [[9.228, 5.328, 0.0], [-9.228, 5.328, 0.0], [0.0, 0.0, 44.795]], "sites_fractional": [["Si", 0.9997, 0.5017, 0.6122], ["Si", 0.1656, 0.8381, 0.6117], ["Si", 0.9994, 0.0004, 0.6124], ["Si", 0.1651, 0.3329, 0.6122], ["Si", 0.3315, 0.6637, 0.6124], ["Si", 0.3336, 0.1671, 0.6111], ["Si", 0.5007, 0.5011, 0.6116], ["Si", 0.6669, 0.8332, 0.6117], ["Si", 0.4972, 0.9966, 0.6122], ["Si", 0.6682, 0.3351, 0.6118], ["Si", 0.833, 0.6658, 0.6119], ["Si", 0.8333, 0.1638, 0.6118], ["C", 0.1674, 0.6694, 0.5986], ["C", 0.3336, 0.0007, 0.5975], ["C", 0.1656, 0.1666, 0.5982], ["C", 0.3324, 0.4986, 0.5983], ["C", 0.4988, 0.831, 0.5982], ["C", 0.5011, 0.3347, 0.5977], ["C", 0.667, 0.6666, 0.5978], ["C", 0.8335, 0.9988, 0.5976], ["C", 0.666, 0.1657, 0.5989], ["C", 0.8334, 0.5006, 0.5976], ["C", 0.9979, 0.8337, 0.5981], ["C", 0.9994, 0.3336, 0.5983], ["Si", 0.167, 0.6674, 0.556], ["Si", 0.3335, 0.9999, 0.5556], ["Si", 0.1661, 0.1666, 0.5558], ["Si", 0.3331, 0.4996, 0.5558], ["Si", 0.4995, 0.8326, 0.5559], ["Si", 0.5004, 0.3337, 0.5556], ["Si", 0.6668, 0.6665, 0.5556], ["Si", 0.8335, 0.9996, 0.5556], ["Si", 0.6664, 0.1664, 0.5561], ["Si", 0.8332, 0.5001, 0.5556], ["Si", 0.9993, 0.8333, 0.5558], ["Si", 0.9998, 0.3333, 0.5559], ["C", 0.1667, 0.5, 0.5416], ["C", 0.3333, 0.8333, 0.5416], ["C", 0.1667, 1.0, 0.5416], ["C", 0.3333, 0.3333, 0.5416], ["C", 0.5, 0.6667, 0.5416], ["C", 0.5, 0.1667, 0.5416], ["C", 0.6667, 0.5, 0.5416], ["C", 0.8333, 0.8333, 0.5416], ["C", 0.6667, 1.0, 0.5416], ["C", 0.8333, 0.3333, 0.5416], ["C", 0.0, 0.6667, 0.5416], ["C", 0.0, 0.1667, 0.5416], ["Si", 0.1667, 0.5, 0.4993], ["Si", 0.3333, 0.8333, 0.4993], ["Si", 0.1667, 1.0, 0.4993], ["Si", 0.3333, 0.3333, 0.4993], ["Si", 0.5, 0.6667, 0.4993], ["Si", 0.5, 0.1667, 0.4993], ["Si", 0.6667, 0.5, 0.4993], ["Si", 0.8333, 0.8333, 0.4993], ["Si", 0.6667, 1.0, 0.4993], ["Si", 0.8333, 0.3333, 0.4993], ["Si", 0.0, 0.6667, 0.4993], ["Si", 0.0, 0.1667, 0.4993], ["C", 0.1667, 0.6667, 0.4853], ["C", 0.3333, 0.0, 0.4853], ["C", 0.1667, 0.1667, 0.4853], ["C", 0.3333, 0.5, 0.4853], ["C", 0.5, 0.8333, 0.4853], ["C", 0.5, 0.3333, 0.4853], ["C", 0.6667, 0.6667, 0.4853], ["C", 0.8333, 0.0, 0.4853], ["C", 0.6667, 0.1667, 0.4853], ["C", 0.8333, 0.5, 0.4853], ["C", 0.0, 0.8333, 0.4853], ["C", 0.0, 0.3333, 0.4853], ["Si", 0.1667, 0.6667, 0.4431], ["Si", 0.3333, 0.0, 0.4431], ["Si", 0.1667, 0.1667, 0.4431], ["Si", 0.3333, 0.5, 0.4431], ["Si", 0.5, 0.8333, 0.4431], ["Si", 0.5, 0.3333, 0.4431], ["Si", 0.6667, 0.6667, 0.4431], ["Si", 0.8333, 0.0, 0.4431], ["Si", 0.6667, 0.1667, 0.4431], ["Si", 0.8333, 0.5, 0.4431], ["Si", 0.0, 0.8333, 0.4431], ["Si", 0.0, 0.3333, 0.4431], ["C", 1.0, 0.5, 0.4292], ["C", 0.1667, 0.8333, 0.4292], ["C", 0.0, 0.0, 0.4292], ["C", 0.1667, 0.3333, 0.4292], ["C", 0.3333, 0.6667, 0.4292], ["C", 0.3333, 0.1667, 0.4292], ["C", 0.5, 0.5, 0.4292], ["C", 0.6667, 0.8333, 0.4292], ["C", 0.5, 1.0, 0.4292], ["C", 0.6667, 0.3333, 0.4292], ["C", 0.8333, 0.6667, 0.4292], ["C", 0.8333, 0.1667, 0.4292], ["Si", 1.0, 0.5, 0.3869], ["Si", 0.1667, 0.8333, 0.3869], ["Si", 0.0, 0.0, 0.3869], ["Si", 0.1667, 0.3333, 0.3869], ["Si", 0.3333, 0.6667, 0.3869], ["Si", 0.3333, 0.1667, 0.3869], ["Si", 0.5, 0.5, 0.3869], ["Si", 0.6667, 0.8333, 0.3869], ["Si", 0.5, 1.0, 0.3869], ["Si", 0.6667, 0.3333, 0.3869], ["Si", 0.8333, 0.6667, 0.3869], ["Si", 0.8333, 0.1667, 0.3869], ["C", 0.1667, 0.6667, 0.3729], ["C", 0.3333, 0.0, 0.3729], ["C", 0.1667, 0.1667, 0.3729], ["C", 0.3333, 0.5, 0.3729], ["C", 0.5, 0.8333, 0.3729], ["C", 0.5, 0.3333, 0.3729], ["C", 0.6667, 0.6667, 0.3729], ["C", 0.8333, 0.0, 0.3729], ["C", 0.6667, 0.1667, 0.3729], ["C", 0.8333, 0.5, 0.3729], ["C", 0.0, 0.8333, 0.3729], ["C", 0.0, 0.3333, 0.3729], ["H", 0.1667, 0.6667, 0.349], ["H", 0.3333, 0.0, 0.349], ["H", 0.1667, 0.1667, 0.349], ["H", 0.3333, 0.5, 0.349], ["H", 0.5, 0.8333, 0.349], ["H", 0.5, 0.3333, 0.349], ["H", 0.6667, 0.6667, 0.349], ["H", 0.8333, 0.0, 0.349], ["H", 0.6667, 0.1667, 0.349], ["H", 0.8333, 0.5, 0.349], ["H", 0.0, 0.8333, 0.349], ["H", 0.0, 0.3333, 0.349], ["Si", 0.0068, 0.5051, 0.0011], ["Si", 0.1686, 0.8343, 0.9996], ["Si", 0.9973, 0.0019, 0.9986], ["Si", 0.1644, 0.3296, 0.9999], ["Si", 0.3312, 0.6646, 0.0009], ["Si", 0.3348, 0.1658, 0.9994], ["Si", 0.495, 0.4957, 0.9985], ["Si", 0.6626, 0.8316, 0.9979], ["Si", 0.4993, 0.9985, 0.9992], ["Si", 0.6709, 0.3323, 0.999], ["Si", 0.8332, 0.6667, 0.0072], ["Si", 0.8338, 0.1676, 0.9983], ["C", 0.1686, 0.6697, 0.015], ["C", 0.3329, 0.9998, 0.0138], ["C", 0.1665, 0.1641, 0.0138], ["C", 0.3321, 0.4978, 0.014], ["C", 0.4991, 0.8316, 0.0138], ["C", 0.5031, 0.3341, 0.0128], ["C", 0.664, 0.6644, 0.0128], ["C", 0.83, 0.9989, 0.0127], ["C", 0.6679, 0.1661, 0.0136], ["C", 0.8355, 0.5005, 0.014], ["C", 0.0004, 0.8351, 0.0132], ["C", 0.9995, 0.3338, 0.0137], ["Si", 0.1678, 0.6675, 0.0566], ["Si", 0.3334, 0.9998, 0.0558], ["Si", 0.1665, 0.1661, 0.0558], ["Si", 0.3328, 0.499, 0.056], ["Si", 0.5001, 0.8336, 0.0558], ["Si", 0.5002, 0.333, 0.0555], ["Si", 0.6653, 0.6661, 0.0564], ["Si", 0.8321, 0.0003, 0.0553], ["Si", 0.6666, 0.166, 0.0556], ["Si", 0.8334, 0.4993, 0.0569], ["Si", 0.0009, 0.8345, 0.0566], ["Si", 1.0, 0.3331, 0.0559], ["C", 0.1667, 0.5, 0.0701], ["C", 0.3333, 0.8333, 0.0701], ["C", 0.1667, 1.0, 0.0701], ["C", 0.3333, 0.3333, 0.0701], ["C", 0.5, 0.6667, 0.0701], ["C", 0.5, 0.1667, 0.0701], ["C", 0.6667, 0.5, 0.0701], ["C", 0.8333, 0.8333, 0.0701], ["C", 0.6667, 1.0, 0.0701], ["C", 0.8333, 0.3333, 0.0701], ["C", 0.0, 0.6667, 0.0701], ["C", 0.0, 0.1667, 0.0701], ["Si", 0.1667, 0.5, 0.1124], ["Si", 0.3333, 0.8333, 0.1124], ["Si", 0.1667, 1.0, 0.1124], ["Si", 0.3333, 0.3333, 0.1124], ["Si", 0.5, 0.6667, 0.1124], ["Si", 0.5, 0.1667, 0.1124], ["Si", 0.6667, 0.5, 0.1124], ["Si", 0.8333, 0.8333, 0.1124], ["Si", 0.6667, 1.0, 0.1124], ["Si", 0.8333, 0.3333, 0.1124], ["Si", 0.0, 0.6667, 0.1124], ["Si", 0.0, 0.1667, 0.1124], ["C", 0.1667, 0.6667, 0.1265], ["C", 0.3333, 0.0, 0.1265], ["C", 0.1667, 0.1667, 0.1265], ["C", 0.3333, 0.5, 0.1265], ["C", 0.5, 0.8333, 0.1265], ["C", 0.5, 0.3333, 0.1265], ["C", 0.6667, 0.6667, 0.1265], ["C", 0.8333, 0.0, 0.1265], ["C", 0.6667, 0.1667, 0.1265], ["C", 0.8333, 0.5, 0.1265], ["C", 0.0, 0.8333, 0.1265], ["C", 0.0, 0.3333, 0.1265], ["Si", 0.1667, 0.6667, 0.1686], ["Si", 0.3333, 0.0, 0.1686], ["Si", 0.1667, 0.1667, 0.1686], ["Si", 0.3333, 0.5, 0.1686], ["Si", 0.5, 0.8333, 0.1686], ["Si", 0.5, 0.3333, 0.1686], ["Si", 0.6667, 0.6667, 0.1686], ["Si", 0.8333, 0.0, 0.1686], ["Si", 0.6667, 0.1667, 0.1686], ["Si", 0.8333, 0.5, 0.1686], ["Si", 0.0, 0.8333, 0.1686], ["Si", 0.0, 0.3333, 0.1686], ["C", 1.0, 0.5, 0.1826], ["C", 0.1667, 0.8333, 0.1826], ["C", 0.0, 0.0, 0.1826], ["C", 0.1667, 0.3333, 0.1826], ["C", 0.3333, 0.6667, 0.1826], ["C", 0.3333, 0.1667, 0.1826], ["C", 0.5, 0.5, 0.1826], ["C", 0.6667, 0.8333, 0.1826], ["C", 0.5, 1.0, 0.1826], ["C", 0.6667, 0.3333, 0.1826], ["C", 0.8333, 0.6667, 0.1826], ["C", 0.8333, 0.1667, 0.1826], ["Si", 1.0, 0.5, 0.2248], ["Si", 0.1667, 0.8333, 0.2248], ["Si", 0.0, 0.0, 0.2248], ["Si", 0.1667, 0.3333, 0.2248], ["Si", 0.3333, 0.6667, 0.2248], ["Si", 0.3333, 0.1667, 0.2248], ["Si", 0.5, 0.5, 0.2248], ["Si", 0.6667, 0.8333, 0.2248], ["Si", 0.5, 1.0, 0.2248], ["Si", 0.6667, 0.3333, 0.2248], ["Si", 0.8333, 0.6667, 0.2248], ["Si", 0.8333, 0.1667, 0.2248], ["C", 0.1667, 0.6667, 0.2389], ["C", 0.3333, 0.0, 0.2389], ["C", 0.1667, 0.1667, 0.2389], ["C", 0.3333, 0.5, 0.2389], ["C", 0.5, 0.8333, 0.2389], ["C", 0.5, 0.3333, 0.2389], ["C", 0.6667, 0.6667, 0.2389], ["C", 0.8333, 0.0, 0.2389], ["C", 0.6667, 0.1667, 0.2389], ["C", 0.8333, 0.5, 0.2389], ["C", 0.0, 0.8333, 0.2389], ["C", 0.0, 0.3333, 0.2389], ["H", 0.1667, 0.6667, 0.2628], ["H", 0.3333, 0.0, 0.2628], ["H", 0.1667, 0.1667, 0.2628], ["H", 0.3333, 0.5, 0.2628], ["H", 0.5, 0.8333, 0.2628], ["H", 0.5, 0.3333, 0.2628], ["H", 0.6667, 0.6667, 0.2628], ["H", 0.8333, 0.0, 0.2628], ["H", 0.6667, 0.1667, 0.2628], ["H", 0.8333, 0.5, 0.2628], ["H", 0.0, 0.8333, 0.2628], ["H", 0.0, 0.3333, 0.2628], ["O", 0.0618, 0.4728, 0.7684], ["O", 0.6155, 0.2742, 0.8404], ["O", 0.0904, 0.0821, 0.7048], ["Y", 0.3076, 0.8215, 0.679], ["O", 0.7425, 0.1353, 0.8114], ["O", 0.8296, 0.6633, 0.6493], ["O", 0.4552, 0.0523, 0.7881], ["O", 0.1629, 0.8274, 0.9632], ["O", 0.6706, 0.5016, 0.6967], ["O", 0.9699, 0.3886, 0.8528], ["Y", 0.0973, 0.9506, 0.8797], ["Hf", 0.6815, 0.6911, 0.6769], ["O", 0.3427, 0.4979, 0.7544], ["O", 0.5057, 0.5058, 0.6489], ["Y", 0.1475, 0.353, 0.8706], ["O", 0.6729, 0.216, 0.7521], ["Hf", 0.0613, 0.8986, 0.6847], ["Hf", 0.4496, 0.7336, 0.7361], ["O", 0.4895, 0.9826, 0.6486], ["O", 0.9805, 0.151, 0.7577], ["O", 0.477, 0.3038, 0.7475], ["O", 0.5095, 0.1765, 0.6993], ["Hf", 0.3959, 0.8652, 0.8745], ["O", 0.3199, 0.4772, 0.9129], ["Y", 0.6567, 0.0965, 0.6839], ["Y", 0.2288, 0.2516, 0.74], ["O", 0.2391, 0.9384, 0.7114], ["O", 0.7276, 0.301, 0.9051], ["O", 0.2584, 0.0943, 0.8462], ["Hf", 0.4819, 0.6654, 0.9335], ["O", 0.0181, 0.523, 0.9647], ["O", 0.7264, 0.4585, 0.7892], ["Hf", 0.8352, 0.924, 0.7457], ["O", 0.1362, 0.1607, 0.9071], ["O", 0.3486, 0.1775, 0.9629], ["Y", 0.9038, 0.2985, 0.7377], ["O", 0.3233, 0.7418, 0.7698], ["O", 0.9728, 0.2734, 0.908], ["O", 0.2577, 0.6378, 0.7098], ["Hf", 0.9257, 0.0769, 0.9273], ["O", 0.1648, 0.8587, 0.6481], ["Hf", 0.2989, 0.3057, 0.9344], ["O", 0.8992, 0.8941, 0.9037], ["Y", 0.7654, 0.195, 0.867], ["O", 0.1647, 0.3416, 0.815], ["Y", 0.2088, 0.9444, 0.8049], ["O", 0.0061, 0.7845, 0.8442], ["Hf", 0.8633, 0.5023, 0.6808], ["O", 0.4376, 0.6497, 0.8116], ["O", 0.3226, 0.6498, 0.6493], ["Y", 0.0712, 0.6219, 0.8599], ["O", 0.9864, 0.0013, 0.9628], ["O", 0.8477, 0.1796, 0.9612], ["Hf", 0.6833, 0.4802, 0.7456], ["O", 0.8508, 0.8239, 0.7034], ["O", 0.5743, 0.8873, 0.8525], ["Hf", 0.2473, 0.5191, 0.789], ["O", 0.1603, 0.3334, 0.6494], ["O", 0.438, 0.2793, 0.9071], ["O", 0.2784, 0.6041, 0.8633], ["O", 0.1923, 0.819, 0.8947], ["O", 0.0309, 0.6972, 0.6952], ["Hf", 0.4222, 0.089, 0.7405], ["Hf", 0.6458, 0.2412, 0.7961], ["Hf", 0.1874, 0.7015, 0.9345], ["O", 0.7388, 0.018, 0.9025], ["O", 0.6703, 0.3453, 0.6488], ["O", 0.4013, 0.4032, 0.8553], ["O", 0.6983, 0.3383, 0.9629], ["O", 0.6707, 0.827, 0.6482], ["O", 0.16, 0.316, 0.964], ["O", 0.3895, 0.7768, 0.9155], ["Hf", 0.4781, 0.6114, 0.8532], ["O", 0.6434, 0.807, 0.9619], ["Hf", 0.7572, 0.881, 0.873], ["O", 0.8353, 0.1479, 0.6481], ["Hf", 0.8886, 0.368, 0.9329], ["O", 0.8389, 0.3124, 0.6922], ["O", 0.902, 0.9258, 0.7892], ["Hf", 0.9925, 0.1662, 0.6791], ["O", 0.4784, 0.0716, 0.8839], ["O", 0.6945, 0.7164, 0.8411], ["O", 0.9955, 0.5083, 0.6481], ["O", 0.3052, 0.8387, 0.8338], ["Hf", 0.4874, 0.3168, 0.675], ["Hf", 0.287, 0.493, 0.683], ["O", 0.7423, 0.684, 0.7554], ["O", 0.0037, 0.0064, 0.6497], ["Y", 0.5143, 0.8822, 0.8035], ["Y", 0.8363, 0.7042, 0.8039], ["O", 0.341, 0.1755, 0.6473], ["O", 0.3532, 0.3576, 0.698], ["O", 0.5832, 0.6996, 0.8943], ["O", 0.8704, 0.4999, 0.7311], ["O", 0.5055, 0.6538, 0.7002], ["O", 0.9203, 0.0704, 0.854], ["O", 0.2434, 0.0697, 0.7622], ["O", 0.8224, 0.0643, 0.7093], ["O", 0.1044, 0.3428, 0.7062], ["Y", 0.9566, 0.1432, 0.807], ["Y", 0.0949, 0.6728, 0.744], ["O", 0.6359, 0.8723, 0.7595], ["O", 0.4792, 0.4956, 0.9616], ["O", 0.3183, 0.6561, 0.9642], ["O", 0.0256, 0.5514, 0.9089], ["Y", 0.5281, 0.1634, 0.9321], ["Hf", 0.4444, 0.2413, 0.8637], ["O", 0.4813, 0.92, 0.7159], ["O", 0.0451, 0.7526, 0.7831], ["O", 0.4973, 0.0005, 0.9636]]}, "definitions": "The barrier for holes is the channel's valence edge less the insulator's, and that for electrons is the insulator's conduction edge less the channel's. By our own rule, the glass's valence edge passes over one filled level for every 20 anions, which in oxides usually puts it 0.2 to 0.7 eV under the highest, and with nitrogen can put it further. Its conduction edge passes over up to as many empty levels that are spread over fewer than ten atoms.", "run_times": ["r²SCAN and HSE06 on the channel's crystal (8 atoms): 8 s on 16 vCPUs (Intel Xeon).", "melt, quench and vibrations of the glass with PET-MAD, 6 runs (98 atoms): 840 to 2,574 s each on 4 vCPUs (AMD EPYC, Intel Xeon).", "r²SCAN relaxation of the glass in the DFT code, 6 runs (98 atoms): 110 to 1,325 s each on 16 vCPUs (AMD EPYC, Intel Xeon).", "levels of the glass in the DFT code, once with HSE06 and twice with dielectric-dependent PBE0, 6 runs (98 atoms): 412 to 1,794 s each on 16 vCPUs (AMD EPYC, Intel Xeon).", "melt and quench of the insulator on the channel with PET-MAD, 10 runs (278 atoms): 1,078 to 1,983 s each on 16 vCPUs (AMD EPYC).", "r²SCAN relaxation of the stack in the DFT code, 10 runs (374 atoms): 321 to 508 s each on 16 vCPUs (Intel Xeon)."]}